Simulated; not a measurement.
{"formula": "Sc2NiPt2Zn", "space_group": "Ibam", "property": "relaxed structure and formation energy", "method": {"name": "r²SCAN", "program": "our DFT code", "known_error": "On alloys and other crystals with few anions or none in our tests, it missed measured formation enthalpies by 0.05 eV per atom and volumes by 1.5% on average. Its competing phases and elements may have used any of our builds. Put on one zero, their energies agreed within 0.13 meV per atom in nine of ten, but about one magnetic run in fifty ended in another state."}, "notes": ["A learned potential took the relaxation's first steps, and DFT finished it. No distortion of lower symmetry was looked for, except any that an order of spins or orbitals brings, so the crystal may be unstable against one.", "The values with spin–orbit coupling rest on a further run, with no atom moved. All the others leave it out. In our tests on six compounds, our DFT code and VASP differed by 0.01 eV per atom on average in the coupling's effect on the formation energy.", "The hull is built from a list of measured and predicted phases of these elements, in the same method. Most of those were relaxed by a learned potential and then loosely by DFT, which in a few left the potential's cell as it was.", "In our tests the cohesive energies of 22 transition metals missed by 0.4 eV per atom on average, and a compound carries its elements' errors in proportion.", "The states at the Fermi level are averaged over about 0.1 eV.", "The formation energy is relative to hcp Sc (ferromagnetic in r²SCAN, unlike the real metal; the moments lower that metal by about 40 meV per Sc atom), ferromagnetic fcc Ni, fcc Pt and hcp Zn.", "Our list of phases has no other structure of this formula, so none was compared."], "structure": {"cell": {"a": 5.357, "b": 13.896, "c": 5.374}, "sites": [["Sc", "8j", 0.2445, 0.3247, 0], ["Ni", "4a", 0, 0, 0.25], ["Pt", "8j", 0.2446, 0.1273, 0], ["Zn", "4b", 0.5, 0, 0.25]], "relaxed_in": "r²SCAN", "before_relaxation": {"source": "a calculated one from the Alexandria database", "space_group": "Ibam", "cell": {"a": 5.412, "b": 13.996, "c": 5.412}, "sites": [["Sc", "8j", 0.2456, 0.3247, 0], ["Ni", "4a", 0, 0, 0.25], ["Pt", "8j", 0.2457, 0.1288, 0], ["Zn", "4b", 0.5, 0, 0.25]]}}, "values": {"formation_energy_eV_per_atom": -0.887, "energy_above_hull_meV_per_atom": 77, "cohesive_energy_eV_per_atom": 5.14, "band_gap_eV": 0.0, "states_at_fermi_level_per_eV_per_atom": 0.37, "unenhanced_sommerfeld_coefficient_mJ_per_K2_per_mol_of_atoms": 0.86, "density_g_per_cm3": 10.03, "volume_Å3_per_atom": 16.67, "magnetic_order": "none", "formation_energy_with_spin_orbit_eV_per_atom": -0.873, "band_gap_with_spin_orbit_eV": 0.0, "states_at_fermi_level_with_spin_orbit_per_eV_per_atom": 0.38, "dimensions_of_bonding": 3, "is_polar": false, "nearest_neighbours_Å": {"Ni–Pt": 2.58, "Pt–Zn": 2.61, "Sc–Pt": 2.74}, "neighbours": {"Sc": "5 Pt (1 at 2.74, 2 at 2.76 and 2 at 2.77 Å), 2 Zn at 3.07 Å, 2 Ni at 3.10 Å and 4 Sc (2 at 3.39 and 2 at 3.40 Å)", "Ni": "4 Pt at 2.58 Å, 2 Zn at 2.68 Å, 2 Ni at 2.69 Å and 4 Sc at 3.10 Å [cuboctahedron]", "Pt": "2 Ni at 2.58 Å, 2 Zn at 2.61 Å and 5 Sc (1 at 2.74, 2 at 2.76 and 2 at 2.77 Å)", "Zn": "4 Pt at 2.61 Å, 2 Ni at 2.68 Å, 2 Zn at 2.69 Å and 4 Sc at 3.07 Å [cuboctahedron]"}, "shortest_distances_of_other_pairs_Å": {"Pt–Pt": 3.75}, "lowest_mixture_of_other_formulas": [{"formula": "ScPt", "space_group": "Cmcm", "share_of_atoms": 0.667, "formation_energy_eV_per_atom": -1.32, "structure_is_from": "OQMD"}, {"formula": "NiZn", "space_group": "P4/mmm", "share_of_atoms": 0.333, "formation_energy_eV_per_atom": -0.254, "structure_is_from": "the Materials Project"}], "energy_above_that_mixture_meV_per_atom": 77}, "notes_on_the_results": {"notes": ["The ScPt in the mixture lies 15 meV per atom below a measured form, which is in space group Pm-3m (COD 1523662).", "No lower state came from starting with parallel or opposed spins."]}, "run_times": {"relaxation_and_ground_state": ["The learned potential PET-OMat, first guess at the structure, which DFT may not use (12 atoms): 11 s on 4 vCPUs (AMD EPYC).", "Our DFT code, r²SCAN single point, 8 runs (12 atoms): from 17 s (160 k-points, light settings) to 44 s (160 k-points, spin-polarised, light settings) on 4 vCPUs (Intel Xeon), summing to 4.0 min.", "Our DFT code, r²SCAN single point, 5 runs: from 16 s (12 atoms, 480 k-points) to 87 s (24 atoms, 120 k-points, spin-polarised, light settings) on 16 vCPUs (Intel Xeon), summing to 4.6 min.", "Our DFT code, r²SCAN relaxation (12 atoms, 200 k-points, 5 steps): 18 s on 16 vCPUs (Intel Xeon).", "Our DFT code, r²SCAN single point with band energies (12 atoms, 240 k-points, bands at 220 k-points): 9 s on 16 vCPUs (AMD EPYC).", "Our DFT code, r²SCAN single point with density of states (12 atoms, 128 k-points, 1,024-point k-mesh for the density of states): 8 s on 16 vCPUs (AMD EPYC).", "Our DFT code, r²SCAN+SOC single point with density of states (12 atoms, 128 k-points, 1,024-point k-mesh for the density of states): 87 s on 16 vCPUs (Intel Xeon).", "Together these used 2.1 vCPU-hours."]}}